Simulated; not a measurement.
{"formula": "Na2CdNiF6", "space_group": "P2_1/c", "property": "effective masses", "method": {"name": "r²SCAN+U without spin–orbit coupling or phonons, as the bare bands' conductivity masses, averaged over each edge's carriers at 300 K", "program": "The DFT code and BoltzTraP2 26.3.1", "known_error": "We have no test on magnets, whose masses depend strongly on the functional and the U."}, "notes": ["A carrier's mass is the harmonic mean over directions.", "The distance to the next band is the least at one k-point, among the states within 0.1 eV of the edge.", "The moments are held in their order, which a real crystal may have lost at 300 K. Another order, even of nearly the same energy, can halve or double a heavy mass.", "These masses can depend strongly on the U, and with the same U two codes differed by a quarter in one of our tests. Real carriers in such a crystal may hop as small polarons, which are left out.", "The remaining notes are on the crystal's structure and ground state.", "In our tests on five chlorides and bromides, the gap in r²SCAN with a U was up to 1.5 eV too narrow. We have tested no fluoride, whose gap may be several eV too narrow.", "r²SCAN+U can choose the wrong magnetic order, or give one to a crystal that really has none."], "structure": {"cell": {"a": 5.486, "b": 5.752, "c": 9.615, "beta": 124.32}, "sites": [["Na", "4e", 0.2694, 0.0641, 0.7494], ["Cd", "2a", 0, 0, 0], ["Ni", "2d", 0.5, 0, 0.5], ["F", "4e", 0.1388, 0.0575, 0.265], ["F", "4e", 0.2662, 0.6821, 0.0628], ["F", "4e", 0.3962, 0.2075, 0.0707]], "relaxed_in": "r²SCAN+U (U = 2.4 eV on Ni)", "starting_structure": "a calculated one from the Alexandria database"}, "values": {"electron_mass_mₑ": 0.55, "electron_masses_by_direction_mₑ": {"at 8° from [10−1]": 0.55, "across that direction": 0.54}, "electron_density_of_states_mass_mₑ": 0.54, "effective_density_of_conduction_states_at_300_K_per_cm3": 1e+19, "conduction_bottom_at": "Γ", "distance_to_the_next_conduction_band_of_its_spin_eV": 0.85, "hole_mass_mₑ": 2.0, "hole_masses_by_direction_mₑ": {"along b": 1.2, "along a": 1.5, "normal to the ab plane": 45}, "hole_density_of_states_mass_mₑ": 3.5, "effective_density_of_valence_states_at_300_K_per_cm3": 1.6e+20, "valence_top_at": "Γ", "distance_to_the_next_valence_band_of_its_spin_eV": 0.06}, "ground_state": {"method": "r²SCAN+U", "program": "dft", "energy_above_hull_meV_per_atom": 20, "magnetic_order": "antiferromagnetic"}, "run_times": {"this_property": ["r²SCAN+U single point with band energies, 5 runs (20 atoms, 150 k-points, spin-polarised): from 48 s (bands at 110 k-points) to 73 s (bands at 320 k-points) on 16 vCPUs (Intel Xeon), summing to 4.8 min.", "BoltzTraP2, band interpolation and Boltzmann transport (20 atoms, 12 bands, 625 irreducible k-points): 7 s on 4 vCPUs (AMD EPYC).", "Together these used 77 vCPU-minutes."]}}